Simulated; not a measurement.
{"formula": "Na3O(OH)", "space_group": "Ima2", "property": "orbital make-up of the electronic states", "method": {"name": "r²SCAN, with Löwdin's projections of the states", "program": "our DFT code", "known_error": "In our tests on 61 crystals, our DFT code and VASP agreed within 0.05 eV on a centre and 1 point on a share nine times in ten, but another choice of orbitals often changes a share by 10 to 60% of itself, and typically moves a centre by 0.1 eV, or by 0.3 for an early metal's d and 0.7 for a metal's p."}, "notes": ["Our DFT code projects the states on free atoms' orbitals, made orthogonal by Löwdin's method, and our own script averages over energy, so counts and shares are approximate.", "A shell's centre is the mean energy of the middle 80% of its filled states, over all its element's atoms, and its marks are the means around their 10% and 90% points. Its count includes its share of the bonds, so a formally empty shell has one too.", "What a shell has below the lowest energy that is counted, as in the 2s bands of N, O and F, is left out, so its count can be short.", "Energies are from the valence-band top, and states are counted down to −12 eV. A shell may have gaps between its marks, so its centre is a mean and needn't be a level. Weight in a distant band can pull a mark far out, and the centre too.", "The shares of the highest filled and the lowest empty state are means over any states that are degenerate with them. Those within 0.3 eV can differ, since a flatter band nearby can outweigh that state.", "The remaining notes are on the crystal's structure and ground state.", "The gap in r²SCAN is typically 20 to 30% too narrow, by our tests."], "caution": "Some of these results are doubtful; see the notes after them.", "values": {"filled_shells": {"O 2p": {"electrons_per_atom": 5.3, "centre_eV": -1.69, "lower_mark_eV": -5.4, "upper_mark_eV": -0.1}, "H 1s": {"electrons_per_atom": 0.3, "centre_eV": -6.34, "lower_mark_eV": -6.4, "upper_mark_eV": -6.0}}, "shares_within_0.3_eV_of_the_valence_band_top_percent": {"O 2p": 95, "the rest": 5}, "shares_within_0.3_eV_of_the_conduction_band_bottom_percent": {"O 2p": 7, "H 1s": 6, "the rest": 87}, "shares_of_the_highest_filled_state_percent": {"O 2p": 97, "the rest": 3}, "shares_of_the_lowest_empty_state_percent": {"H 1s": 6, "O 2p": 3, "the rest": 92}}, "structure": {"cell": {"a": 5.825, "b": 5.538, "c": 10.281}, "sites": [["Na", "4a", 0, 0, 0], ["Na", "4a", 0, 0, 0.2632], ["Na", "4a", 0, 0, 0.5617], ["O", "4b", 0.25, 0.2115, 0.1288], ["O", "4b", 0.25, 0.7192, 0.9018], ["H", "4b", 0.25, 0.6637, 0.3318]], "relaxed_in": "r²SCAN", "starting_structure": "a calculated one from the Alexandria database"}, "ground_state": {"method": "r²SCAN", "program": "our DFT code", "energy_above_hull_meV_per_atom": 60, "magnetic_order": "none"}, "notes_on_the_results": {"notes": ["The rest of the states lies in shells that aren't named, such as most elements' outer s, or in no orbital, as between the atoms. At the conduction-band bottom it is so large that the named shells are a poor description. Most metals' empty p shells aren't projected on, so their neighbours' counts and shares take in part of that weight."]}, "run_times": {"this_property": ["Our DFT code, r²SCAN single point with density of states (12 atoms, 5×5×5 k-mesh, 12×12×12 k-mesh for the density of states): 26 s on 16 vCPUs (Intel Xeon)."]}}